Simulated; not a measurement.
{"formula": "Ir2Al2Si", "space_group": "P-3m1", "property": "Bader charges", "method": {"name": "r²SCAN, with Bader's analysis of the density", "program": "our DFT code", "known_error": "In our tests on over 100 crystals, our DFT code's and VASP's mean charges of an element differed by 0.01 e in the median, and by about 0.3 e at most, in perchlorates, where our DFT code's match a calculation with all the electrons."}, "notes": ["A Bader charge is not an oxidation state: in a salt it's usually smaller, and in an alloy it also counts how the atoms share the space.", "Our own script averages the atoms' charges, and gives any maximum of the density on a bond between two like atoms of a non-metal or metalloid to those atoms.", "Electrons between the atoms, as in an electride, count as an atom's unless the density has a maximum there.", "The values leave out spin–orbit coupling."], "values": {"mean_charges_e": {"Ir": -2.68, "Al": 2.14, "Si": 1.08}, "mean_basin_volumes_Å3": {"Ir": 26.8, "Al": 5.5, "Si": 10.4}}, "structure": {"cell": {"a": 4.076, "c": 5.216}, "sites": [["Ir", "2d", "1/3", "2/3", 0.1532], ["Al", "2d", "1/3", "2/3", 0.6353], ["Si", "1a", 0, 0, 0]], "relaxed_in": "r²SCAN", "starting_structure": "a calculated one from the Alexandria database"}, "ground_state": {"method": "r²SCAN", "program": "our DFT code", "energy_above_hull_meV_per_atom": 60, "magnetic_order": "none"}, "run_times": {"this_property": ["Our DFT code, r²SCAN single point with Bader charges (5 atoms, 1,152 k-points): 16 s on 4 vCPUs (AMD EPYC)."]}}